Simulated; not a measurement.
{"formula": "Ag3MnF7", "space_group": "Cm", "property": "spontaneous polarisation and its reversal", "method": {"name": "r²SCAN+U (U = 1.7 eV on Mn), by the Berry phase along a path from a relaxed non-polar structure, at 0 K", "program": "The DFT code, with our own scripts for that structure, the path, the branch and the barrier", "known_error": "In our tests on 22 ferroelectric phases, the polarisation at 0 K was typically 28% from the one measured at finite temperature and usually too high, by half or more in all five with barriers under 5 meV per atom. At worst it was 6.6 times the measured one in SrBi₂Ta₂O₉ and 3.5 times in Sn₂P₂S₆, or 1.9 and 2.3 times other published values, which we took up only after seeing those misses. No measurement tests the barrier or the field."}, "notes": ["The polarisation is the change from the reference, a non-polar structure halfway to the reversed crystal, on the one branch that the Berry phase follows over 6 points of a path from there to the crystal, which are interpolated and not relaxed. It is the charge that this route carries, and one that moves other atoms, or turns whole molecules, can give another size or the opposite sign.", "The components add as vectors along the cell's oblique axes, and so aren't projections.", "The reference is the top of the path. Another route could be easier.", "References were sought only in the cell of the crystal's magnetic order. An antipolar order that needs a larger cell wasn't tried, and could lie far lower, even below the crystal.", "The remaining notes are on the crystal's structure and ground state.", "In our tests on five chlorides and bromides, the gap in r²SCAN with a U was up to 1.5 eV too narrow. We have tested no fluoride, whose gap may be several eV too narrow.", "r²SCAN+U can choose the wrong magnetic order, or give one to a crystal that really has none."], "caution": "Some of these results are doubtful; see the notes after them.", "structure": {"cell": {"a": 8.145, "b": 7.432, "c": 6.076, "beta": 124.07}, "sites": [["Ag", "2a", 0, 0, 0], ["Ag", "4b", 0.0146, 0.2606, 0.5366], ["Mn", "2a", 0.5088, 0, 0.0379], ["F", "2a", 0.3348, 0, 0.1922], ["F", "2a", 0.6451, 0, 0.8061], ["F", "2a", 0.9819, 0, 0.3815], ["F", "4b", 0.1594, 0.3186, 0.2767], ["F", "4b", 0.3575, 0.1841, 0.7971]], "relaxed_in": "r²SCAN+U (U = 1.7 eV on Mn)", "starting_structure": "a calculated one from the Alexandria database"}, "values": {"spontaneous_polarisation_μC_per_cm2": 12.0, "switching_barrier_upper_bound_meV_per_atom": 13.3, "polar_well_depth_upper_bound_meV_per_atom": null, "ideal_switching_field_upper_bound_MV_per_cm": null, "its_components_along_the_axes_μC_per_cm2": {"a": 9.4, "c": 14.4}, "quanta_between_branches_μC_per_cm2": {"a": 85.7, "c": 63.9}, "shifts_along_the_polarisation_Å": {"Ag1": -0.02, "Ag2": 0.17, "Mn": 0.17, "F1": -0.04, "F2": -0.02, "F3": -0.58, "F4": 0.18, "F5": 0.14}, "reference_band_gap_eV": 0.19, "reference_energy_above_the_crystal_meV_per_atom": null, "reference_structure": {"space_group": "C2/m", "cell": {"a": 7.838, "b": 7.848, "c": 5.74, "beta": 119.83}, "sites": [["Ag", "2a", 0, 0, 0], ["Ag", "4h", 0, 0.2662, 0.5], ["Mn", "2b", 0, 0.5, 0], ["F", "2c", 0, 0, 0.5], ["F", "4i", 0.3307, 0, 0.1979], ["F", "8j", 0.1463, 0.3255, 0.2365]]}}, "ground_state": {"method": "r²SCAN+U", "program": "dft", "energy_above_hull_meV_per_atom": 55, "magnetic_order": "antiferromagnetic"}, "notes_on_the_results": {"notes": ["Relaxed with its symmetry held, the reference came out 13.3 meV per atom above the crystal. It is given with its own axes, origin and order of sites.", "The shifts of the crystal's sites run from the reference to the crystal, and are measured from the mean of the F atoms. The largest shift in any direction is 0.67 Å, of F.", "The ideal field, which is too unsure to be given as a value, came out as 21.6 MV/cm, from the path's steepest slope of the energy against the polarisation, with the whole crystal turning over at once. Real crystals switch at far lower fields, by moving the walls between domains, if they don't break down first.", "The path has a gap at every point that was calculated.", "With a U this crystal's electrons have several states, which weren't searched again in the reference. That could therefore lie lower, so its energy, the well's depth and the field aren't given as values. Where a reference slides back into the crystal, it is relaxed again from a symmetric filling of the orbitals, which can leave it tens of meV per atom too high.", "The remaining notes are on the crystal's structure and ground state.", "Another structure of this formula, one from Alexandria in space group Cm too but with its atoms arranged differently, lies 32 meV per atom below the crystal."]}, "run_times": {"this_property": ["r²SCAN+U relaxation, 2 runs (22 atoms, 60 k-points, spin-polarised): 18 s (2 steps) and 32 s (9 steps) on 16 vCPUs (AMD EPYC).", "r²SCAN+U single point (22 atoms, 120 k-points, spin-polarised): 22 s on 16 vCPUs (AMD EPYC).", "r²SCAN+U single point with band energies, 2 runs (22 atoms, 120 k-points, spin-polarised): 23 s (bands at 24 k-points) and 38 s (bands at 128 k-points) on 16 vCPUs (AMD EPYC).", "r²SCAN+U single point with Berry-phase polarisation, 6 runs (22 atoms, 80 k-points, spin-polarised): 16 to 30 s each on 16 vCPUs (AMD EPYC), summing to 2.2 min.", "Together these used 71 vCPU-minutes."]}}